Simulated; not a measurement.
{"formula": "Nb3Cl8", "space_group": "P-3m1", "property": "electronic permittivity and Born charges", "method": {"name": "HSE06 perturbation theory, with the ions held, on the structure from r²SCAN+rVV10, in its magnetic order", "program": "dft", "known_error": "In our tests of HSE06 on 15 magnetic insulators, beside four in which it gave no value or didn't finish, the electronic permittivity was typically 6% from the measured one, and no crystal's mean error was much over 10%, except in two compounds of Eu, whose values were 20 and 51% too high, but no tested crystal was made of layers or chains or had a moment on a 4d or 5d metal."}, "notes": ["The indices and the reflectance, at normal incidence, hold well below the gap and above the vibrations, and the polarisability is by Clausius and Mossotti's relation. A single permittivity is a mean over directions, and the single index and the reflectance follow from the mean electronic permittivity. The principal indices are listed lowest first, and the birefringence is their spread.", "Tensors have x along a and y in the plane of a and b, and a Born tensor is that of the atom at its site's listed position, with a row for each direction of the field. An element's sites are numbered in the structure's order.", "The structure's stability wasn't tested in HSE06.", "The remaining notes are on the crystal's structure and ground state.", "r²SCAN+rVV10 can choose the wrong magnetic order, or give one to a crystal that really has none."], "caution": "Some of these results are doubtful; see the notes after them.", "structure": {"cell": {"a": 6.74, "c": 12.266}, "sites": [["Nb", "6i", 0.4714, 0.5286, 0.2465], ["Cl", "2d", "1/3", "2/3", 0.0971], ["Cl", "2d", "1/3", "2/3", 0.6437], ["Cl", "6i", 0.1643, 0.8357, 0.8636], ["Cl", "6i", 0.168, 0.832, 0.3804]], "relaxed_in": "r²SCAN+rVV10", "starting_structure": "a calculated one from the Materials Project"}, "values": {"electronic_permittivity": 5.82, "refractive_index": 2.41, "principal_refractive_indices": [1.873, 2.642, 2.642], "birefringence": 0.769, "reflectance_below_the_gap": 0.171, "electronic_polarisability_Å3_per_formula_unit": 35.5, "electronic_permittivity_tensor": [[6.98, 0, 0], [0, 6.98, 0], [0, 0, 3.51]], "born_charges_e": [{"site": "Nb", "mean": 2.56, "tensor": [[3.6, -0.82, -0.76], [-0.82, 2.65, 0.44], [-0.35, 0.2, 1.43]]}, {"site": "Cl1", "mean": 0.03, "tensor": [[0.24, 0, 0], [0, 0.24, 0], [0, 0, -0.39]]}, {"site": "Cl2", "mean": -1.25, "tensor": [[-1.71, 0, 0], [0, -1.71, 0], [0, 0, -0.33]]}, {"site": "Cl3", "mean": -1.5, "tensor": [[-1.16, -1.38, 0], [-1.38, -2.75, 0], [0.11, -0.06, -0.57]]}, {"site": "Cl4", "mean": -0.66, "tensor": [[-1.01, 0.59, 1.3], [0.59, -0.33, -0.75], [0.31, -0.18, -0.62]]}]}, "ground_state": {"method": "r²SCAN+rVV10", "program": "dft", "energy_above_hull_meV_per_atom": 0, "magnetic_order": "antiferromagnetic", "kind_of_order_is_decided_in_this_method": false}, "notes_on_the_results": {"notes": ["Where the gap without exact exchange is narrow or closed, as it is here, HSE06's electronic permittivity can be far off.", "The remaining notes are on the crystal's structure and ground state.", "The magnetic order is undecided, since the lowest states are too close to rank with confidence.", "The gap depends on the order: in r²SCAN+rVV10 and on the same k-points, another state, with a net moment of 1.0 μB per formula unit, has a gap that is 0.12 eV narrower.", "In r²SCAN+rVV10, a gap as narrow as this crystal's is often half the real one, or less."]}, "run_times": {"this_property": ["HSE06 single point (22 atoms, 36 k-points, spin-polarised): 2.7 min on 16 vCPUs (Intel Xeon).", "HSE06 DFPT permittivity and Born charges with their ground state (22 atoms, 36 k-points, spin-polarised): 67 min on 32 vCPUs (Intel Xeon).", "Together these used 36 vCPU-hours."]}}